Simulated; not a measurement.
{"formula": "V5W2Fe", "space_group": "I4/mmm", "property": "plasma frequency and Fermi velocity", "method": {"name": "r²SCAN", "program": "The DFT code and BoltzTraP2 26.3.1", "known_error": "In our tests on 28 metals, its plasma frequencies missed the measured ones by 13% in the median and were mostly too high, most of all in the magnets Fe and FeSn, at 1.7 and 2.6 times the measured."}, "notes": ["BoltzTraP2 interpolated the bands from 243 irreducible k-points. The sums over the Fermi surface are at 300 K, without spin–orbit coupling. The plasma frequency is Drude's, unscreened. All electrons are taken to have one mean free path λ, which isn't calculated. Correlations that make electrons heavier are left out.", "These are the figures of the magnetic order that is given, and can change much with that order.", "The remaining notes are on the crystal's structure and ground state.", "r²SCAN puts the magnetic metals Cr, Fe and Co too low in energy beside many of their compounds, so one that has been made can seem unstable, most of all where that element is among its competing phases.", "r²SCAN can give a metal moments that are too large, or that the real one lacks, and can choose the wrong order."], "values": {"plasma_frequency_eV": 4.26, "rms_fermi_velocity_1e5_m_per_s": 3.63, "resistivity_times_mean_free_path_1e-16_ohm_m2": 11.0, "lowest_plasma_frequency_eV": 3.29, "highest_plasma_frequency_eV": 4.66, "resistivity_times_mean_free_path_along_best_axis_1e-16_ohm_m2": 9.04, "resistivity_times_mean_free_path_along_worst_axis_1e-16_ohm_m2": 19.7}, "structure": {"cell": {"a": 4.271, "c": 12.04}, "sites": [["V", "2a", 0, 0, 0], ["V", "8g", 0, 0.5, 0.1224], ["W", "4e", 0, 0, 0.2478], ["Fe", "2b", 0, 0, 0.5]], "relaxed_in": "r²SCAN", "starting_structure": "a calculated one from the Alexandria database"}, "ground_state": {"method": "r²SCAN", "program": "dft", "energy_above_hull_meV_per_atom": 37, "magnetic_order": "antiferromagnetic"}, "notes_on_the_results": {"notes": ["The plasma frequency is 4.66 eV in the ab plane and 3.29 along c, with a root mean square of 4.26. On their own k-mesh, these sums have 0.72 states per eV and atom at the Fermi level.", "The resistivity times λ is 9.04 × 10⁻¹⁶ Ω m² in the ab plane and 19.7 along c, with a harmonic mean of 11.0."]}, "run_times": {"this_property": ["r²SCAN single point with band energies, 5 runs (16 atoms, 432 k-points, spin-polarised): from 21 s (bands at 45 k-points) to 67 s (bands at 320 k-points) on 16 vCPUs (AMD EPYC), summing to 3.8 min.", "BoltzTraP2, band interpolation and Boltzmann transport, 3 runs (16 atoms, 30 bands): from 5 s (45 irreducible k-points) to 8 s (243 irreducible k-points) on 4 vCPUs (AMD EPYC), summing to 19 s.", "Together these used 62 vCPU-minutes."]}}